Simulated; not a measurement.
{"material": "amorphous Hf₀.₆Ti₀.₄O₂ on Si", "family": "amorphous insulators on silicon, germanium and other cubic channels", "design": {"channel": "Si", "host": "Hf", "guest": "Ti", "share": 0.4, "nitrogen": 0}, "what": "one periodic stack of amorphous Hf₀.₆Ti₀.₄O₂ and Si(001), with two interfaces", "formula": "Hf22Ti15O90Si88", "method": "A stack is periodic, with two abrupt interfaces on Si(001), and has no native oxide, interlayer, hydrogen or fixed charge. The insulator has just enough extra anions to take the electrons of the faces' cut bonds. The insulator was melted and quenched between the faces by the learned potential PET-MAD, with every mass set to 25 u, under restraints that keep the channel whole, its back bonds free of anions, the anions apart and the film unpolarised. Then r²SCAN relaxed it for up to about eight steps at one k-point, with the channel's inner planes held, and lined up the two sides by the potentials at their atoms. The insulator's edges are medians over 6 cells of the glass alone, which PET-MAD quenched and r²SCAN relaxed. They are from PBE0 with 1/ε∞ of exact exchange, in one snapshot of PET-MAD's zero-point and 300 K vibrations. The channel's edges are HSE06's at r²SCAN's lattice, with the valence edge raised as spin–orbit coupling raises r²SCAN's. The code is our DFT code, but for the channel's lattice and spin–orbit shift and the glass's ε∞, which are VASP's.", "check_against_measurements": {"summary": "This method failed its check, against internal photoemission from one group on 12 channels and photoemission from seven groups on silicon. Between channels, a change in the insulator's conduction edge over the channel's valence edge was 0.68 eV off (root mean square), where 0.5 was allowed and predicting no change gives 0.70. A change of insulator was 0.69 eV off for electrons, against 0.64, and 0.87 for holes, against 0.92. Without silica, both were about twice as far off as predicting no change. Against internal photoemission, the conduction edges of insulators other than silica lay 0.5 eV too low on silicon, on average, and 0.5 eV too high on germanium. Barriers for holes were 0.7 eV too high on average, and Al₂O₃'s and HfO₂'s on silicon 0.9 to 2.3 eV too high. Nine of the alloy channels weren't compared, SiGe among them. The channel's gap, which the barrier for electrons subtracts, is unchecked, as are the density, the permittivity and the bonds.", "properties": {}}, "caveats": ["The potential feels no long-range field, and it sets where the ions near the interface end up, and so the interface's dipole. Melting eight pairs again in r²SCAN moved their mean barriers by up to 0.7 eV, and the standard errors leave that out.", "A stack has a gap if r²SCAN gives it over 0.3 eV at its one k-point. The others are averaged in, and the mean is unsound if they are the majority.", "By our own rule, a cell is partly crystallised if its cations' strongest Bragg peak is over half a perfect crystal's. Glassy ones have 0.15 to 0.4 of it, and some lie between.", "The hybrid's gaps of these glasses can miss those of real films by about 2 eV either way. Silica's is 9.9 eV against a measured 8.9 (Afanas'ev and Stesmans, 2000)."], "against_photoemission": "This very pair wasn't compared. In the check's HfO₂ on Si, the insulator's conduction edge over the channel's valence edge is 0.65 eV below the median of 3 series of measurements (whose values span 0.1 eV), and the barrier for holes is 1.12 eV above the median of 6 series of measurements (whose values span 0.6 eV). In the check's Hf₀.₇Si₀.₃O₂ on Si, the insulator's conduction edge over the channel's valence edge is 0.37 eV below the median of 2 series of measurements (whose values span 0.5 eV), and the barrier for holes is 1.20 eV above the median of 2 series of measurements (whose values span 0.6 eV). In the check's Hf₀.₉Si₀.₁O₂ on Si, the insulator's conduction edge over the channel's valence edge is 0.25 eV below one group's measured value, and the barrier for holes is 0.63 eV above one group's measured value. This design may miss by another amount.", "this_stack": {"electron_barrier_ev": 0.426, "hole_barrier_ev": 3.789, "r2scan_gap_at_one_k_point_ev": 0.293}, "mean_of_all_stacks": {"electron_barrier_ev": 0.725, "hole_barrier_ev": 3.49, "percent_with_a_gap": 60.0}, "partly_crystallised": false, "strongest_bragg_peak_of_the_cations": 0.263, "mean_atom_of_the_channel_faces": {"bonds_to_insulator_anions": 2.0, "bonds_to_insulator_cations": 0.0, "bonds_along_the_face": 0.0, "share_with_under_four_bonds": 0.0}, "largest_force_left_ev_angstrom": 0.027, "quench_ps": 13.8, "structure_from_learned_potential": {"lattice_angstrom": [[10.88, 0.0, 0.0], [0.0, 10.88, 0.0], [0.0, 0.0, 29.74]], "sites_fractional": [["Si", 0.0111, 0.025, 0.4595], ["Si", 0.2216, 0.2322, 0.4583], ["Si", 0.9832, 0.5037, 0.4588], ["Si", 0.3004, 0.7876, 0.4631], ["Si", 0.4972, 0.9978, 0.4474], ["Si", 0.7109, 0.194, 0.4612], ["Si", 0.5172, 0.5148, 0.4619], ["Si", 0.7274, 0.7172, 0.4539], ["Si", 0.112, 0.3735, 0.4138], ["Si", 0.3644, 0.1289, 0.4098], ["Si", 0.1293, 0.8743, 0.4191], ["Si", 0.3777, 0.6266, 0.415], ["Si", 0.6219, 0.3635, 0.418], ["Si", 0.8668, 0.1186, 0.4111], ["Si", 0.6261, 0.866, 0.4087], ["Si", 0.8717, 0.6214, 0.4076], ["Si", 0.9934, 0.2482, 0.3663], ["Si", 0.2439, 0.9961, 0.3665], ["Si", 0.0036, 0.7532, 0.368], ["Si", 0.2461, 0.5001, 0.3693], ["Si", 0.4976, 0.2515, 0.3669], ["Si", 0.7491, 0.9944, 0.3645], ["Si", 0.4968, 0.7445, 0.3649], ["Si", 0.7447, 0.4896, 0.3669], ["Si", 0.125, 0.125, 0.3201], ["Si", 0.375, 0.375, 0.3201], ["Si", 0.125, 0.625, 0.3201], ["Si", 0.375, 0.875, 0.3201], ["Si", 0.625, 0.125, 0.3201], ["Si", 0.875, 0.375, 0.3201], ["Si", 0.625, 0.625, 0.3201], ["Si", 0.875, 0.875, 0.3201], ["Si", 0.0, 0.0, 0.2744], ["Si", 0.25, 0.25, 0.2744], ["Si", 0.0, 0.5, 0.2744], ["Si", 0.25, 0.75, 0.2744], ["Si", 0.5, 0.0, 0.2744], ["Si", 0.75, 0.25, 0.2744], ["Si", 0.5, 0.5, 0.2744], ["Si", 0.75, 0.75, 0.2744], ["Si", 0.125, 0.375, 0.2286], ["Si", 0.375, 0.125, 0.2286], ["Si", 0.125, 0.875, 0.2286], ["Si", 0.375, 0.625, 0.2286], ["Si", 0.625, 0.375, 0.2286], ["Si", 0.875, 0.125, 0.2286], ["Si", 0.625, 0.875, 0.2286], ["Si", 0.875, 0.625, 0.2286], ["Si", 0.0, 0.25, 0.1829], ["Si", 0.25, 0.0, 0.1829], ["Si", 0.0, 0.75, 0.1829], ["Si", 0.25, 0.5, 0.1829], ["Si", 0.5, 0.25, 0.1829], ["Si", 0.75, 0.0, 0.1829], ["Si", 0.5, 0.75, 0.1829], ["Si", 0.75, 0.5, 0.1829], ["Si", 0.125, 0.125, 0.1372], ["Si", 0.375, 0.375, 0.1372], ["Si", 0.125, 0.625, 0.1372], ["Si", 0.375, 0.875, 0.1372], ["Si", 0.625, 0.125, 0.1372], ["Si", 0.875, 0.375, 0.1372], ["Si", 0.625, 0.625, 0.1372], ["Si", 0.875, 0.875, 0.1372], ["Si", 0.0044, 0.9999, 0.0914], ["Si", 0.2462, 0.2532, 0.0918], ["Si", 0.9998, 0.5002, 0.0892], ["Si", 0.2517, 0.7497, 0.0897], ["Si", 0.5015, 0.9989, 0.0911], ["Si", 0.7518, 0.2502, 0.0903], ["Si", 0.4994, 0.502, 0.0906], ["Si", 0.754, 0.7465, 0.0913], ["Si", 0.1224, 0.3736, 0.0426], ["Si", 0.3772, 0.131, 0.0485], ["Si", 0.1309, 0.8778, 0.0441], ["Si", 0.3771, 0.628, 0.0423], ["Si", 0.6287, 0.3788, 0.0453], ["Si", 0.8851, 0.1296, 0.0456], ["Si", 0.6291, 0.8722, 0.0465], ["Si", 0.8804, 0.6278, 0.0422], ["Si", 0.0249, 0.2266, 0.993], ["Si", 0.2418, 0.0259, 0.0015], ["Si", 0.9855, 0.7788, 0.997], ["Si", 0.2691, 0.4791, 0.9992], ["Si", 0.4786, 0.2753, 0.0026], ["Si", 0.7779, 0.9812, 0.0057], ["Si", 0.5307, 0.7294, 0.9979], ["Si", 0.7353, 0.5186, 0.998], ["O", 0.8774, 0.4562, 0.494], ["O", 0.2917, 0.2426, 0.5863], ["O", 0.7449, 0.3368, 0.5947], ["O", 0.8937, 0.041, 0.876], ["O", 0.131, 0.1202, 0.9868], ["Hf", 0.8551, 0.4457, 0.5601], ["O", 0.6394, 0.3308, 0.6857], ["O", 0.483, 0.6915, 0.7688], ["O", 0.1731, 0.6161, 0.6865], ["O", 0.0909, 0.141, 0.8179], ["O", 0.8765, 0.8797, 0.9869], ["Hf", 0.0448, 0.1535, 0.8846], ["O", 0.4033, 0.898, 0.4734], ["O", 0.6671, 0.0432, 0.8223], ["Hf", 0.8782, 0.7364, 0.5556], ["O", 0.9669, 0.935, 0.6287], ["Ti", 0.3889, 0.821, 0.6215], ["Hf", 0.7374, 0.4814, 0.712], ["Ti", 0.3543, 0.388, 0.5502], ["O", 0.0424, 0.7485, 0.9478], ["Hf", 0.1289, 0.9202, 0.5923], ["O", 0.2194, 0.4882, 0.5684], ["O", 0.8483, 0.1697, 0.7624], ["O", 0.0872, 0.8993, 0.7373], ["O", 0.5375, 0.7102, 0.8523], ["O", 0.5864, 0.4266, 0.7617], ["O", 0.4143, 0.1861, 0.6884], ["O", 0.8728, 0.9747, 0.7036], ["Hf", 0.6314, 0.131, 0.916], ["Ti", 0.505, 0.109, 0.819], ["O", 0.4183, 0.5151, 0.8259], ["O", 0.0865, 0.5823, 0.4876], ["O", 0.1273, 0.9752, 0.8986], ["Hf", 0.048, 0.0298, 0.6835], ["O", 0.987, 0.653, 0.7511], ["O", 0.271, 0.7021, 0.6054], ["Ti", 0.519, 0.8396, 0.8925], ["O", 0.2359, 0.1726, 0.8941], ["O", 0.7779, 0.0788, 0.6008], ["Hf", 0.2938, 0.527, 0.637], ["O", 0.1806, 0.8914, 0.6576], ["O", 0.2818, 0.2973, 0.5013], ["O", 0.113, 0.377, 0.7442], ["Ti", 0.3684, 0.1121, 0.6189], ["O", 0.5146, 0.1695, 0.6001], ["O", 0.7299, 0.5074, 0.8486], ["O", 0.6302, 0.622, 0.9858], ["O", 0.7288, 0.2583, 0.8913], ["O", 0.2114, 0.1351, 0.6549], ["O", 0.3789, 0.4211, 0.6943], ["Ti", 0.302, 0.0261, 0.8962], ["Hf", 0.1082, 0.2493, 0.6096], ["Hf", 0.0763, 0.804, 0.8854], ["Hf", 0.3502, 0.7003, 0.8256], ["O", 0.2457, 0.7226, 0.7735], ["Ti", 0.4958, 0.3264, 0.7231], ["O", 0.1155, 0.8786, 0.8202], ["O", 0.3175, 0.9882, 0.9561], ["O", 0.6776, 0.071, 0.6798], ["Hf", 0.0222, 0.5154, 0.7112], ["O", 0.9773, 0.3013, 0.5646], ["O", 0.7758, 0.8288, 0.5979], ["Hf", 0.731, 0.0407, 0.7492], ["O", 0.5765, 0.9051, 0.7378], ["O", 0.9923, 0.5148, 0.8931], ["O", 0.5253, 0.7549, 0.5981], ["Hf", 0.8936, 0.131, 0.5519], ["O", 0.6929, 0.8144, 0.6716], ["O", 0.5215, 0.2198, 0.9549], ["O", 0.3463, 0.2961, 0.7669], ["O", 0.9341, 0.0006, 0.5063], ["Hf", 0.605, 0.5696, 0.808], ["Hf", 0.1915, 0.0162, 0.7838], ["Hf", 0.6653, 0.2119, 0.6311], ["O", 0.4263, 0.4471, 0.6023], ["O", 0.06, 0.7922, 0.5521], ["Ti", 0.5764, 0.7337, 0.7205], ["O", 0.4607, 0.4642, 0.509], ["O", 0.3501, 0.8466, 0.8691], ["O", 0.1647, 0.3894, 0.6543], ["O", 0.9889, 0.2567, 0.9405], ["O", 0.4839, 0.2571, 0.8448], ["Ti", 0.7909, 0.9481, 0.6487], ["O", 0.0774, 0.0878, 0.5728], ["O", 0.7032, 0.6382, 0.7528], ["O", 0.3761, 0.378, 0.9891], ["O", 0.9851, 0.581, 0.5692], ["O", 0.3456, 0.0511, 0.8184], ["O", 0.1929, 0.6594, 0.8664], ["O", 0.3232, 0.9591, 0.7341], ["O", 0.1168, 0.1289, 0.4724], ["Ti", 0.3561, 0.3578, 0.8249], ["O", 0.4899, 0.0284, 0.8853], ["Ti", 0.7956, 0.9341, 0.8503], ["O", 0.5486, 0.1402, 0.7562], ["Hf", 0.9759, 0.806, 0.7829], ["O", 0.268, 0.7262, 0.5116], ["O", 0.6239, 0.6189, 0.4721], ["Ti", 0.15, 0.5086, 0.8936], ["O", 0.8197, 0.9017, 0.7849], ["O", 0.4049, 0.7442, 0.6814], ["O", 0.7201, 0.0523, 0.9636], ["O", 0.8774, 0.5186, 0.6708], ["O", 0.9166, 0.7912, 0.8514], ["Hf", 0.9817, 0.2739, 0.7821], ["Hf", 0.2357, 0.7784, 0.7109], ["O", 0.7812, 0.2156, 0.5088], ["Ti", 0.6657, 0.6981, 0.6232], ["O", 0.6181, 0.601, 0.6731], ["Hf", 0.2372, 0.2767, 0.7062], ["O", 0.4934, 0.7865, 0.9489], ["O", 0.5989, 0.0922, 0.472], ["O", 0.3145, 0.9622, 0.5868], ["O", 0.8809, 0.4188, 0.7506], ["O", 0.1245, 0.1412, 0.7358], ["O", 0.7878, 0.46, 0.9527], ["O", 0.8053, 0.7623, 0.4973], ["O", 0.2146, 0.3937, 0.8536], ["O", 0.9502, 0.3011, 0.8482], ["Hf", 0.8315, 0.4081, 0.89], ["O", 0.2144, 0.5151, 0.9502], ["Ti", 0.466, 0.02, 0.7116], ["Ti", 0.1495, 0.6334, 0.5409], ["O", 0.9864, 0.1876, 0.6547], ["O", 0.752, 0.6024, 0.5788], ["O", 0.6832, 0.8904, 0.892], ["O", 0.4488, 0.9704, 0.653]]}, "structure_after_r2scan": {"lattice_angstrom": [[10.88, 0.0, 0.0], [0.0, 10.88, 0.0], [0.0, 0.0, 29.74]], "sites_fractional": [["Si", 0.0116, 0.0293, 0.4592], ["Si", 0.2205, 0.2354, 0.4581], ["Si", 0.9811, 0.5036, 0.4554], ["Si", 0.2989, 0.7917, 0.4626], ["Si", 0.4963, 0.9999, 0.4481], ["Si", 0.7084, 0.1968, 0.4613], ["Si", 0.5162, 0.5196, 0.4607], ["Si", 0.7257, 0.7202, 0.453], ["Si", 0.1127, 0.3744, 0.4128], ["Si", 0.3642, 0.1313, 0.4106], ["Si", 0.1288, 0.8776, 0.4194], ["Si", 0.3762, 0.6303, 0.415], ["Si", 0.6201, 0.3654, 0.4185], ["Si", 0.8652, 0.121, 0.4119], ["Si", 0.6247, 0.8693, 0.4089], ["Si", 0.8697, 0.6255, 0.4066], ["Si", 0.9932, 0.248, 0.366], ["Si", 0.245, 0.998, 0.3667], ["Si", 0.0047, 0.7549, 0.3675], ["Si", 0.2471, 0.5013, 0.3686], ["Si", 0.4978, 0.2518, 0.3668], ["Si", 0.7496, 0.9953, 0.3646], ["Si", 0.4976, 0.7459, 0.3647], ["Si", 0.744, 0.4897, 0.3667], ["Si", 0.125, 0.125, 0.3201], ["Si", 0.375, 0.375, 0.3201], ["Si", 0.125, 0.625, 0.3201], ["Si", 0.375, 0.875, 0.3201], ["Si", 0.625, 0.125, 0.3201], ["Si", 0.875, 0.375, 0.3201], ["Si", 0.625, 0.625, 0.3201], ["Si", 0.875, 0.875, 0.3201], ["Si", 0.0, 0.0, 0.2744], ["Si", 0.25, 0.25, 0.2744], ["Si", 0.0, 0.5, 0.2744], ["Si", 0.25, 0.75, 0.2744], ["Si", 0.5, 0.0, 0.2744], ["Si", 0.75, 0.25, 0.2744], ["Si", 0.5, 0.5, 0.2744], ["Si", 0.75, 0.75, 0.2744], ["Si", 0.125, 0.375, 0.2286], ["Si", 0.375, 0.125, 0.2286], ["Si", 0.125, 0.875, 0.2286], ["Si", 0.375, 0.625, 0.2286], ["Si", 0.625, 0.375, 0.2286], ["Si", 0.875, 0.125, 0.2286], ["Si", 0.625, 0.875, 0.2286], ["Si", 0.875, 0.625, 0.2286], ["Si", 0.0, 0.25, 0.1829], ["Si", 0.25, 0.0, 0.1829], ["Si", 0.0, 0.75, 0.1829], ["Si", 0.25, 0.5, 0.1829], ["Si", 0.5, 0.25, 0.1829], ["Si", 0.75, 0.0, 0.1829], ["Si", 0.5, 0.75, 0.1829], ["Si", 0.75, 0.5, 0.1829], ["Si", 0.125, 0.125, 0.1372], ["Si", 0.375, 0.375, 0.1372], ["Si", 0.125, 0.625, 0.1372], ["Si", 0.375, 0.875, 0.1372], ["Si", 0.625, 0.125, 0.1372], ["Si", 0.875, 0.375, 0.1372], ["Si", 0.625, 0.625, 0.1372], ["Si", 0.875, 0.875, 0.1372], ["Si", 0.0052, 0.9992, 0.092], ["Si", 0.2462, 0.2534, 0.0918], ["Si", 0.0006, 0.4999, 0.0891], ["Si", 0.2527, 0.748, 0.0899], ["Si", 0.5016, 0.9986, 0.0914], ["Si", 0.7516, 0.2504, 0.0907], ["Si", 0.5005, 0.5005, 0.0903], ["Si", 0.754, 0.7466, 0.0913], ["Si", 0.1232, 0.3743, 0.0417], ["Si", 0.3783, 0.1313, 0.0489], ["Si", 0.1304, 0.8754, 0.0446], ["Si", 0.3774, 0.6266, 0.0417], ["Si", 0.629, 0.3766, 0.0444], ["Si", 0.8858, 0.1299, 0.0469], ["Si", 0.6291, 0.8736, 0.0464], ["Si", 0.8805, 0.6272, 0.0421], ["Si", 0.0243, 0.2249, 0.9945], ["Si", 0.2397, 0.0262, 0.0042], ["Si", 0.9844, 0.7788, 0.9976], ["Si", 0.2722, 0.4767, 0.9982], ["Si", 0.479, 0.2724, 0.002], ["Si", 0.7805, 0.9821, 0.0072], ["Si", 0.5331, 0.7283, 0.9992], ["Si", 0.7356, 0.5188, 0.9984], ["O", 0.876, 0.4523, 0.4903], ["O", 0.2874, 0.2488, 0.5864], ["O", 0.745, 0.3394, 0.5961], ["O", 0.893, 0.0397, 0.8747], ["O", 0.1302, 0.1188, 0.9872], ["Hf", 0.848, 0.4428, 0.5559], ["O", 0.6415, 0.3382, 0.6862], ["O", 0.4815, 0.6876, 0.7678], ["O", 0.1796, 0.6215, 0.691], ["O", 0.0939, 0.1374, 0.8186], ["O", 0.8769, 0.8805, 0.9869], ["Hf", 0.0458, 0.1532, 0.8854], ["O", 0.4023, 0.9009, 0.4747], ["O", 0.6619, 0.0464, 0.8226], ["Hf", 0.8734, 0.7334, 0.555], ["O", 0.9661, 0.941, 0.6302], ["Ti", 0.3927, 0.8294, 0.6216], ["Hf", 0.7403, 0.4883, 0.7137], ["Ti", 0.3526, 0.3953, 0.5487], ["O", 0.0391, 0.7484, 0.9474], ["Hf", 0.1263, 0.9224, 0.5928], ["O", 0.2177, 0.4967, 0.5684], ["O", 0.8492, 0.1707, 0.7648], ["O", 0.0801, 0.8998, 0.737], ["O", 0.5408, 0.7223, 0.8509], ["O", 0.5861, 0.4328, 0.7621], ["O", 0.4174, 0.1965, 0.6867], ["O", 0.8695, 0.9842, 0.704], ["Hf", 0.6366, 0.1247, 0.9165], ["Ti", 0.5012, 0.1123, 0.8197], ["O", 0.4186, 0.5233, 0.827], ["O", 0.0832, 0.5836, 0.4851], ["O", 0.126, 0.973, 0.8992], ["Hf", 0.0459, 0.0358, 0.6848], ["O", 0.004, 0.6486, 0.7586], ["O", 0.2758, 0.7095, 0.61], ["Ti", 0.518, 0.8453, 0.8942], ["O", 0.2332, 0.1728, 0.8965], ["O", 0.7758, 0.0825, 0.6019], ["Hf", 0.2926, 0.5305, 0.637], ["O", 0.1786, 0.8982, 0.6584], ["O", 0.2781, 0.3038, 0.5015], ["O", 0.116, 0.3787, 0.7456], ["Ti", 0.3655, 0.1199, 0.6174], ["O", 0.5129, 0.1765, 0.5991], ["O", 0.729, 0.5054, 0.8493], ["O", 0.6313, 0.622, 0.9847], ["O", 0.7291, 0.2576, 0.8919], ["O", 0.2109, 0.1415, 0.6551], ["O", 0.3776, 0.429, 0.694], ["Ti", 0.2992, 0.0261, 0.8997], ["Hf", 0.1043, 0.2548, 0.6098], ["Hf", 0.0686, 0.8031, 0.8851], ["Hf", 0.354, 0.7109, 0.8263], ["O", 0.2672, 0.7867, 0.7763], ["Ti", 0.4958, 0.3353, 0.7223], ["O", 0.0966, 0.8834, 0.8211], ["O", 0.3154, 0.9866, 0.9584], ["O", 0.6724, 0.0756, 0.6806], ["Hf", 0.0259, 0.5194, 0.7141], ["O", 0.9732, 0.3033, 0.5646], ["O", 0.7798, 0.8289, 0.5991], ["Hf", 0.7278, 0.0471, 0.7501], ["O", 0.5715, 0.91, 0.7383], ["O", 0.9959, 0.5139, 0.8927], ["O", 0.5288, 0.7598, 0.5993], ["Hf", 0.8903, 0.1328, 0.5516], ["O", 0.6954, 0.8189, 0.6728], ["O", 0.5234, 0.2106, 0.9554], ["O", 0.3487, 0.3033, 0.766], ["O", 0.9349, 0.0046, 0.5068], ["Hf", 0.6072, 0.5739, 0.8088], ["Hf", 0.1918, 0.0086, 0.7841], ["Hf", 0.6621, 0.2163, 0.6316], ["O", 0.4231, 0.4516, 0.6024], ["O", 0.0552, 0.7899, 0.5552], ["Ti", 0.5742, 0.7401, 0.7212], ["O", 0.4571, 0.4728, 0.5087], ["O", 0.3497, 0.8478, 0.8722], ["O", 0.1617, 0.3953, 0.6551], ["O", 0.9861, 0.2528, 0.9414], ["O", 0.4789, 0.2617, 0.8447], ["Ti", 0.7902, 0.952, 0.6489], ["O", 0.0743, 0.0909, 0.5749], ["O", 0.7069, 0.6438, 0.7549], ["O", 0.3781, 0.3754, 0.9865], ["O", 0.9782, 0.5753, 0.5654], ["O", 0.3452, 0.0492, 0.8178], ["O", 0.1906, 0.6646, 0.8635], ["O", 0.3189, 0.9835, 0.7297], ["O", 0.1161, 0.1329, 0.4739], ["Ti", 0.3577, 0.3659, 0.8239], ["O", 0.4853, 0.0314, 0.8861], ["Ti", 0.7917, 0.9349, 0.8507], ["O", 0.5468, 0.1467, 0.7565], ["Hf", 0.9663, 0.8081, 0.783], ["O", 0.2623, 0.7301, 0.5114], ["O", 0.6244, 0.6211, 0.4725], ["Ti", 0.1535, 0.5123, 0.8922], ["O", 0.8105, 0.9044, 0.7848], ["O", 0.4095, 0.7598, 0.6836], ["O", 0.7295, 0.0596, 0.9652], ["O", 0.8795, 0.5416, 0.6749], ["O", 0.9052, 0.7894, 0.8517], ["Hf", 0.9871, 0.2711, 0.7831], ["Hf", 0.2374, 0.7889, 0.7102], ["O", 0.7765, 0.2216, 0.5102], ["Ti", 0.6683, 0.7009, 0.6243], ["O", 0.6172, 0.6071, 0.6748], ["Hf", 0.2365, 0.2798, 0.7066], ["O", 0.4952, 0.7888, 0.9499], ["O", 0.5978, 0.0941, 0.4734], ["O", 0.3109, 0.9673, 0.5867], ["O", 0.8831, 0.4186, 0.7501], ["O", 0.1234, 0.144, 0.7372], ["O", 0.7894, 0.4619, 0.9524], ["O", 0.8026, 0.7658, 0.4972], ["O", 0.2148, 0.394, 0.8522], ["O", 0.9534, 0.2996, 0.8488], ["Hf", 0.832, 0.4061, 0.8908], ["O", 0.219, 0.5165, 0.9486], ["Ti", 0.467, 0.0302, 0.7102], ["Ti", 0.1427, 0.6338, 0.538], ["O", 0.9868, 0.1961, 0.6568], ["O", 0.7487, 0.6026, 0.5792], ["O", 0.6798, 0.9075, 0.895], ["O", 0.4494, 0.9798, 0.6514]]}, "definitions": "The barrier for holes is the channel's valence edge less the insulator's, and that for electrons is the insulator's conduction edge less the channel's. By our own rule, the glass's valence edge passes over one filled level for every 20 anions, which in oxides usually puts it 0.2 to 0.7 eV under the highest, and with nitrogen can put it further. Its conduction edge passes over up to as many empty levels that are spread over fewer than ten atoms.", "run_times": ["r²SCAN and HSE06 on the channel's crystal in our DFT code (8 atoms): 26 s on 16 vCPUs (Intel Xeon).", "melt, quench and vibrations of the glass with PET-MAD, 6 runs (105 atoms): 1,919 to 3,175 s each on 4 vCPUs (AMD EPYC).", "r²SCAN relaxation of the glass in our DFT code, 6 runs (105 atoms): 136 to 359 s each on 16 vCPUs (AMD EPYC).", "levels of the glass in our DFT code, once with HSE06 and twice with dielectric-dependent PBE0, 6 runs (105 atoms): 445 to 846 s each on 16 vCPUs (AMD EPYC, Intel Xeon).", "melt and quench of the insulator on the channel with PET-MAD, 10 runs (215 atoms): 458 to 1,498 s each on 16 vCPUs (AMD EPYC, Intel Xeon).", "r²SCAN relaxation of the stack in our DFT code, 10 runs (215 atoms): 150 to 654 s each on 16 vCPUs (AMD EPYC, Intel Xeon)."]}